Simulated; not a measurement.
{"formula": "BaCaGa3", "space_group": "Cmcm", "property": "relaxed structure and formation energy", "method": {"name": "r²SCAN+rVV10", "program": "dft"}, "notes": ["A learned potential took the relaxation's first steps, and DFT finished it. No distortion of lower symmetry was looked for, except any that an order of spins or orbitals brings, so the crystal may be unstable against one.", "The hull is built from a list of measured and predicted phases of these elements, in the same method. Most of those were relaxed by a learned potential and then loosely by DFT, which in a few left the potential's cell as it was.", "The states at the Fermi level are averaged over about 0.1 eV.", "A label such as Ga1 counts that element's sites, in the structure's order.", "The formation energy is relative to bcc Ba, fcc Ca and α-Ga.", "Our list of phases has no other structure of this formula, so none was compared."], "values": {"formation_energy_eV_per_atom": -0.516, "energy_above_hull_meV_per_atom": 50, "cohesive_energy_eV_per_atom": 3.22, "band_gap_eV": 0.0, "states_at_fermi_level_per_eV_per_atom": 0.59, "unenhanced_sommerfeld_coefficient_mJ_per_K2_per_mol_of_atoms": 1.39, "density_g_per_cm3": 4.64, "volume_Å3_per_atom": 27.67, "magnetic_order": "none", "dimensions_of_bonding": 3, "is_polar": false, "nearest_neighbours_Å": {"Ga–Ga": 2.43, "Ca–Ga": 3.31, "Ba–Ga": 3.37}, "neighbours": {"Ba": "6 Ga (4 at 3.37 and 2 at 3.41 Å), 6 Ba (2 at 4.29 and 4 at 4.36 Å) and 2 Ca at 4.35 Å [1 more Ga at 4.29 Å]", "Ca": "12 Ga at 3.31 to 3.40 Å", "Ga1": "2 Ga at 2.50 Å (118° apart), 4 Ba at 3.37 Å and 2 Ca at 3.40 Å", "Ga2": "3 Ga (1 at 2.43 and 2 at 2.47 Å) and 6 Ca (2 at 3.31 and 4 at 3.34 Å)", "Ga3": "3 Ga (1 at 2.43 and 2 at 2.50 Å), 4 Ca at 3.36 Å and 2 Ba at 3.41 Å"}, "lowest_mixture_of_other_formulas": [{"formula": "Ca3Ga5", "space_group": "Cmcm", "share_of_atoms": 0.533, "formation_energy_eV_per_atom": -0.595, "structure_is_from": "the Materials Project"}, {"formula": "BaGa", "space_group": "P-1", "share_of_atoms": 0.267, "formation_energy_eV_per_atom": -0.496, "structure_is_by_analogy": true}, {"formula": "BaGa2", "space_group": "P6/mmm", "share_of_atoms": 0.2, "formation_energy_eV_per_atom": -0.582, "structure_is_from": "the Materials Project"}], "energy_above_that_mixture_meV_per_atom": 50}, "structure": {"cell": {"a": 4.546, "b": 28.378, "c": 4.29}, "sites": [["Ba", "4c", 0, 0.1965, 0.25], ["Ca", "4c", 0, 0.9367, 0.25], ["Ga", "4c", 0, 0.3476, 0.25], ["Ga", "4c", 0, 0.5215, 0.25], ["Ga", "4c", 0, 0.607, 0.25]], "relaxed_in": "r²SCAN+rVV10", "before_relaxation": {"source": "a calculated one from the Alexandria database", "space_group": "Cmcm", "cell": {"a": 4.543, "b": 29.162, "c": 4.352}, "sites": [["Ba", "4c", 0, 0.1957, 0.25], ["Ca", "4c", 0, 0.9369, 0.25], ["Ga", "4c", 0, 0.3485, 0.25], ["Ga", "4c", 0, 0.5216, 0.25], ["Ga", "4c", 0, 0.6061, 0.25]]}}, "notes_on_the_results": {"notes": ["No moments survive from a start with parallel spins."], "on_the_method": {"known_error": "On compounds with a large volume per atom in our tests, it missed measured formation enthalpies by 0.06 eV per atom and volumes by 1.7% on average. Its competing phases and elements may have used any of our builds. Put on one zero, their energies agreed within 0.13 meV per atom in nine of ten, but about one magnetic run in fifty ended in another state."}}, "run_times": {"relaxation_and_ground_state": ["The learned potential PET-MAD, first guess at the structure, which DFT may not use (10 atoms): 10 s on 4 vCPUs (AMD EPYC).", "r²SCAN+rVV10 single point, 2 runs (10 atoms): 18 s (120 k-points, light settings) and 23 s (30 k-points, spin-polarised) on 4 vCPUs (Intel Xeon).", "r²SCAN+rVV10 single point, 2 runs (10 atoms): 8 s (120 k-points, spin-polarised, light settings) and 17 s (336 k-points) on 16 vCPUs (Intel Xeon).", "r²SCAN+rVV10 relaxation (10 atoms, 140 k-points, 5 steps): 13 s on 16 vCPUs (Intel Xeon).", "r²SCAN+rVV10 single point with band energies (10 atoms, 168 k-points, bands at 166 k-points): 20 s on 16 vCPUs (Intel Xeon).", "Together these used 19 vCPU-minutes."]}}